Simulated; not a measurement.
{"formula": "Ta8NbW2", "space_group": "C2/m", "property": "relaxed structure and formation energy", "method": {"name": "r²SCAN", "program": "dft", "known_error": "On alloys and other crystals with few anions or none in our tests, it missed measured formation enthalpies by 0.05 eV per atom and volumes by 1.5% on average. Its competing phases and elements may have used any of our builds. Put on one zero, their energies agreed within 0.13 meV per atom in nine of ten, but about one magnetic run in fifty ended in another state."}, "notes": ["A learned potential took the relaxation's first steps, and DFT finished it. No distortion of lower symmetry was looked for, except any that an order of spins or orbitals brings, so the crystal may be unstable against one.", "The values with spin–orbit coupling rest on a further run, with no atom moved. All the others leave it out.", "The hull is built from a list of measured and predicted phases of these elements, in the same method. Most of those were relaxed by a learned potential and then loosely by DFT, which in a few left the potential's cell as it was.", "In our tests the cohesive energies of 22 transition metals missed by 0.4 eV per atom on average, and a compound carries its elements' errors in proportion.", "The states at the Fermi level are averaged over about 0.1 eV.", "A label such as Ta1 counts that element's sites, in the structure's order.", "The formation energy is relative to bcc Ta, bcc Nb and bcc W.", "Our list of phases has no other structure of this formula, so none was compared."], "values": {"formation_energy_eV_per_atom": -0.042, "energy_above_hull_meV_per_atom": 6, "cohesive_energy_eV_per_atom": 7.86, "band_gap_eV": 0.0, "states_at_fermi_level_per_eV_per_atom": 1.0, "unenhanced_sommerfeld_coefficient_mJ_per_K2_per_mol_of_atoms": 2.35, "density_g_per_cm3": 16.37, "volume_Å3_per_atom": 17.59, "magnetic_order": "none", "formation_energy_with_spin_orbit_eV_per_atom": -0.041, "band_gap_with_spin_orbit_eV": 0.0, "states_at_fermi_level_with_spin_orbit_per_eV_per_atom": 1.02, "dimensions_of_bonding": 3, "is_polar": false, "nearest_neighbours_Å": {"Ta–W": 2.75, "Ta–Nb": 2.78}, "neighbours": {"Ta1": "3 W (1 at 2.80 and 2 at 2.81 Å), 1 Nb at 2.84 Å and 10 Ta at 2.90 to 3.36 Å", "Ta2": "3 W (1 at 2.76 and 2 at 3.31 Å), 1 Nb at 2.78 Å and 10 Ta at 2.83 to 3.36 Å", "Ta3": "3 W (1 at 2.78 and 2 at 2.83 Å), 2 Nb at 2.88 Å and 9 Ta at 2.88 to 3.39 Å", "Ta4": "2 W at 2.75 and 3.31 Å, 10 Ta at 2.81 to 3.26 Å and 2 Nb at 3.30 Å", "Nb": "12 Ta (8 at 2.78 to 2.88 and 4 at 3.30 Å) and 2 W at 3.31 Å", "W": "11 Ta (8 at 2.75 to 2.83 and 3 at 3.31 Å), 2 W at 3.29 Å and 1 Nb at 3.31 Å"}, "lowest_mixture_of_other_formulas": [{"formula": "Ta3W", "space_group": "Immm", "share_of_atoms": 0.727, "formation_energy_eV_per_atom": -0.064, "structure_is_from": "Alexandria"}, {"formula": "Ta2Nb3", "space_group": "C2/m", "share_of_atoms": 0.151, "formation_energy_eV_per_atom": -0.005, "structure_is_by_analogy": true}, {"formula": "Ta", "space_group": "P-42_1m", "share_of_atoms": 0.121, "formation_energy_eV_per_atom": -0.01, "lies_below_the_elements_reference": true, "structure_is_from": "the Materials Project"}], "energy_above_that_mixture_meV_per_atom": 6}, "structure": {"cell": {"a": 13.486, "b": 4.648, "c": 7.098, "beta": 119.55}, "sites": [["Ta", "4i", 0.095, 0, 0.4569], ["Ta", "4i", 0.1821, 0, 0.9204], ["Ta", "4i", 0.3604, 0, 0.8087], ["Ta", "4i", 0.4506, 0, 0.2734], ["Nb", "2a", 0, 0, 0], ["W", "4i", 0.2743, 0, 0.3638]], "relaxed_in": "r²SCAN", "before_relaxation": {"source": "a calculated one from the Alexandria database", "space_group": "C2/m", "cell": {"a": 13.569, "b": 4.652, "c": 7.134, "beta": 119.44}, "sites": [["Ta", "4i", 0.0947, 0, 0.4567], ["Ta", "4i", 0.1821, 0, 0.9191], ["Ta", "4i", 0.3607, 0, 0.8092], ["Ta", "4i", 0.451, 0, 0.2737], ["Nb", "2a", 0, 0, 0], ["W", "4i", 0.2741, 0, 0.3637]]}}, "notes_on_the_results": {"notes": ["The relaxed crystal is itself among the listed phases, one from Alexandria.", "No lower state came from starting with parallel or opposed spins."]}, "run_times": {"relaxation_and_ground_state": ["The learned potential PET-MAD, first guess at the structure, which DFT may not use (11 atoms): 15 s on 4 vCPUs (AMD EPYC).", "r²SCAN single point, 2 runs (11 atoms): 16 s (48 k-points, spin-polarised) and 16 s (200 k-points, light settings) on 4 vCPUs (AMD EPYC).", "r²SCAN single point, 12 runs (11 atoms): from 9 s (525 k-points) to 15 s (200 k-points, spin-polarised, light settings) on 16 vCPUs (AMD EPYC), summing to 2.3 min.", "r²SCAN relaxation, 2 runs (11 atoms, 5 steps): 24 s (525 k-points) and 25 s (192 k-points) on 16 vCPUs.", "r²SCAN single point with band energies (11 atoms, 240 k-points, bands at 296 k-points): 22 s on 16 vCPUs (AMD EPYC).", "r²SCAN single point with density of states (11 atoms, 108 k-points, 864-point k-mesh for the density of states): 12 s on 16 vCPUs (AMD EPYC).", "r²SCAN+SOC single point with density of states (11 atoms, 108 k-points, 864-point k-mesh for the density of states): 44 s on 16 vCPUs (AMD EPYC).", "Together these used 74 vCPU-minutes."]}}